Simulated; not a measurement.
{"formula": "K2AgVS4", "space_group": "Fddd", "property": "orbital make-up of the electronic states", "method": {"name": "r²SCAN+rVV10, with Löwdin's projections of the states", "program": "our DFT code", "known_error": "In our tests on 61 crystals, our DFT code and VASP agreed within 0.05 eV on a centre and 1 point on a share nine times in ten, but another choice of orbitals often changes a share by 10 to 60% of itself, and typically moves a centre by 0.1 eV, or by 0.3 for an early metal's d and 0.7 for a metal's p."}, "notes": ["Our DFT code projects the states on free atoms' orbitals, made orthogonal by Löwdin's method, and our own script averages over energy, so counts and shares are approximate.", "A shell's centre is the mean energy of the middle 80% of its filled states, over all its element's atoms, and its marks are the means around their 10% and 90% points. Its count includes its share of the bonds, so a formally empty shell has one too.", "Energies are from the valence-band top, and states are counted down to −12 eV, or −17 for K 3p, V 3d and S 3p. A shell may have gaps between its marks, so its centre is a mean and needn't be a level. Weight in a distant band can pull a mark far out, and the centre too.", "The shares of the highest filled and the lowest empty state are means over any states that are degenerate with them. Those within 0.3 eV can differ, since a flatter band nearby can outweigh that state.", "The rest of the states lies in shells that aren't named, such as most elements' outer s, or in no orbital, as between the atoms. Most metals' empty p shells aren't projected on, so their neighbours' counts and shares take in part of that weight.", "The remaining notes are on the crystal's structure and ground state.", "r²SCAN+rVV10 puts Cu's and Ag's filled d levels too high, so such a compound's gap is typically 0.6 to 1.1 eV too narrow, and can close."], "structure": {"origin_choice": 2, "cell": {"a": 5.765, "b": 12.811, "c": 21.943}, "sites": [["K", "16g", 0.125, 0.125, 0.443], ["Ag", "8a", 0.125, 0.125, 0.125], ["V", "8b", 0.125, 0.125, 0.625], ["S", "32h", 0.0787, 0.2733, 0.9332]], "relaxed_in": "r²SCAN+rVV10", "starting_structure": "a measured one from the Crystallography Open Database"}, "values": {"filled_shells": {"K 3p": {"electrons_per_atom": 6.0, "centre_eV": -13.28, "lower_mark_eV": -13.4, "upper_mark_eV": -12.9}, "Ag 4d": {"electrons_per_atom": 9.7, "centre_eV": -3.77, "lower_mark_eV": -4.6, "upper_mark_eV": -1.5}, "V 3d": {"electrons_per_atom": 3.8, "centre_eV": -2.62, "lower_mark_eV": null, "upper_mark_eV": -1.8}, "S 3p": {"electrons_per_atom": 4.8, "centre_eV": -2.27, "lower_mark_eV": -4.1, "upper_mark_eV": -0.5}}, "shares_within_0.3_eV_of_the_valence_band_top_percent": {"S 3p": 82, "Ag 4d": 15, "V 3d": 1, "the rest": 2}, "shares_within_0.3_eV_of_the_conduction_band_bottom_percent": {"V 3d": 67, "S 3p": 25, "Ag 4d": 2, "the rest": 6}, "shares_of_the_highest_filled_state_percent": {"S 3p": 83, "Ag 4d": 15, "the rest": 2}, "shares_of_the_lowest_empty_state_percent": {"V 3d": 70, "S 3p": 17, "Ag 4d": 1, "the rest": 12}}, "ground_state": {"method": "r²SCAN+rVV10", "program": "our DFT code", "energy_above_hull_meV_per_atom": 0, "magnetic_order": "none"}, "notes_on_the_results": {"notes": ["Part of V 3d lies far down, among the s bands, which pull its lower mark down to −6.2 eV, so that isn't given as a value.", "The highest energy at which K 3p holds most of the states is −13.17 eV, and the next band begins 0.30 eV above that."]}, "run_times": {"this_property": ["Our DFT code, r²SCAN+rVV10 single point with density of states (16 atoms, 5×5×5 k-mesh, 11×11×11 k-mesh for the density of states): 50 s on 16 vCPUs (AMD EPYC)."]}}